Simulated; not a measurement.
{"material": "amorphous Sn₄₇Ge₃₀In₂₃ oxide", "family": "amorphous oxide semiconductors", "design": {"base": "Sn", "second": "Ge", "second_percent": 30, "third": "In", "third_percent": 23, "fourth": null, "fourth_percent": 0}, "nominal_atomic_percent": {"Ge": 10.4, "In": 7.97, "O": 65.34, "Sn": 16.29}, "method": "One cell of this glass, which learned potentials quenched from the melt and DFT then relaxed. One cell's values scatter about the glass's. Springs kept the hot anions from pairing. So fast a quench leaves more disorder than a real glass has, and the composition may really crystallise or unmix. VASP then calculated the cells in r²SCAN+rVV10 at one k-point, without spin. A cell counts as relaxed if no force is over 0.15 eV/Å. A learned potential proposes how the ions follow a strain or a field, and directions in which it slides are pinned. That can leave one cell's modulus a fifth too high. The moduli are Voigt's averages, an upper bound. Neighbours are counted within 1.32 times the cation's usual distance to its three nearest anions, and their means are over the cations. The mean bond length averages each kind of bond's median. The formation energy is from the elements' crystals and molecules, whose runs had their own cutoff and k-meshes, with no correction. The electrons' responses are plain r²SCAN's. ε∞ is from our DFT code, by perturbation theory on a 3×3×3 mesh, with the cells as VASP had relaxed them. The ions' part of κ is VASP's, with Born charges from a finite field at one k-point. The spectrum is VASP's, of independent electrons on a 3×3×3 mesh, with the empty bands raised by HSE06's shift. Tauc's line is fitted where α is 30,000 to 200,000 per cm, and no gap is given where it ends well below the cells' lowest transitions. The index is at 633 nm, from our DFT code's ε∞, with that spectrum's dispersion.", "check_against_measurements": {"summary": "Against measurements on dense films and bulk glasses of oxides and oxynitrides, this method's mean error, and its root-mean-square error in a change, were: density 1% low and 5% (45 cases); Young's modulus 18% low and 21% (29 cases); index 1% high and 3% (34 cases); dielectric constant κ 3% low and 37% (76 cases); Tauc gap 13% low and 23% (31 cases, and 1 with no value). Over amorphous materials of all sorts, they were 1% high and 2% for 50 bond lengths, and 1% high and 13% for 53 coordination numbers. No formation energy or thermal conductivity was compared. Those cases had ε∞ from VASP's finite field at one k-point, so the index and κ with our DFT code's ε∞ haven't been compared with measurements.", "properties": {"density": {"bar": "met", "least_change_taken_as_resolved": "12%"}, "Young's modulus": {"bar": "missed, with an error in a change of 21% (23% among films), against a bar of 11% and 64% for predicting no change", "least_change_taken_as_resolved": "26%"}, "refractive index": {"bar": "missed, with an error in a change of 4.1% among films, against a bar of 3.5% and 19% for predicting no change", "least_change_taken_as_resolved": "7%"}, "dielectric constant κ": {"bar": "missed, with an error in a change of 37% (45% among films), against a bar of 15% and 90% for predicting no change", "least_change_taken_as_resolved": "57%"}, "mean bond length": {"bar": "missed, with an error in a change of 2.7% among films, against a bar of 2% and 22% for predicting no change", "least_change_taken_as_resolved": "4%"}, "mean coordination number": {"bar": "missed, with an error in a change of 13% (15% among films), against a bar of 10% and 69% for predicting no change", "least_change_taken_as_resolved": "17%"}}}, "atoms_in_the_cell": {"Ge": 11, "In": 8, "O": 66, "Sn": 16}, "density_g_per_cm3": 5.928, "youngs_modulus_gpa": 87.279, "mean_coordination": 5.257, "mean_bond_length_angstrom": 2.008, "formation_energy_ev_per_atom": -1.737, "static_dielectric_constant": 12.949, "refractive_index": 2.025, "tauc_gap_ev": 2.628, "bulk_modulus_gpa": 91.646, "shear_modulus_gpa": 32.536, "electronic_dielectric_constant": 3.933, "hse06_gap_between_levels_at_gamma_ev": 2.568, "failures": [], "structure_from_the_learned_potential": {"cubic_cell_side_angstrom": 10.966, "positions_angstrom": {"Ge": [[8.478, 5.593, 9.49], [6.825, 6.305, 5.539], [5.276, 3.711, 1.681], [6.552, 1.975, 10.377], [1.871, 7.693, 5.23], [3.542, 5.454, 5.875], [9.689, 8.187, 9.004], [3.976, 6.281, 10.026], [10.59, 2.012, 2.808], [7.394, 7.79, 2.491], [9.205, 0.508, 9.335]], "In": [[5.811, 10.624, 1.556], [3.435, 0.481, 9.831], [3.91, 8.611, 7.438], [0.31, 5.21, 7.434], [0.801, 6.404, 10.654], [8.492, 10.503, 3.656], [0.145, 10.16, 0.659], [5.511, 4.466, 8.087]], "O": [[7.853, 0.821, 10.482], [3.687, 10.577, 7.915], [5.683, 6.518, 10.266], [1.802, 8.71, 6.709], [0.127, 0.22, 7.481], [3.6, 4.736, 4.277], [5.751, 2.701, 6.239], [6.503, 2.682, 8.784], [6.472, 9.303, 3.227], [1.019, 8.809, 1.948], [5.238, 0.926, 10.875], [2.218, 2.242, 10.39], [6.096, 3.688, 3.206], [3.564, 6.907, 8.456], [8.97, 3.19, 2.88], [0.14, 8.182, 4.821], [10.871, 8.432, 10.269], [2.891, 9.311, 4.432], [0.667, 0.022, 4.867], [10.12, 6.181, 9.011], [8.801, 10.099, 5.687], [1.967, 4.9, 1.39], [10.851, 2.611, 4.54], [6.53, 0.358, 7.116], [1.727, 5.988, 6.101], [4.05, 7.706, 2.479], [7.275, 8.921, 0.966], [1.53, 1.438, 2.657], [9.742, 4.191, 6.632], [2.778, 7.118, 0.132], [1.713, 6.792, 3.572], [3.668, 7.249, 5.425], [6.268, 7.02, 3.981], [3.577, 4.26, 7.154], [8.186, 7.404, 9.724], [5.387, 9.2, 5.957], [0.028, 3.097, 1.469], [5.364, 5.798, 6.418], [7.478, 5.079, 8.214], [4.802, 0.726, 4.667], [10.582, 0.585, 10.324], [7.031, 0.851, 2.833], [9.971, 0.393, 2.43], [3.936, 2.587, 1.854], [9.0, 8.467, 3.007], [4.718, 5.325, 1.45], [9.88, 5.596, 3.593], [1.458, 5.081, 9.237], [6.009, 8.893, 8.435], [2.174, 10.26, 10.944], [7.49, 4.786, 5.152], [8.718, 9.814, 8.736], [3.812, 10.5, 2.369], [4.76, 9.292, 0.099], [4.112, 4.514, 9.775], [6.516, 3.318, 0.506], [3.929, 2.037, 8.414], [7.723, 7.515, 6.387], [8.129, 2.119, 5.193], [7.659, 6.231, 1.758], [2.673, 1.462, 5.685], [10.2, 8.101, 7.366], [1.074, 3.101, 7.497], [8.854, 4.488, 10.769], [9.147, 1.787, 8.155], [10.473, 6.404, 1.25]], "Sn": [[2.656, 0.291, 3.968], [2.569, 3.472, 8.798], [9.186, 4.883, 1.725], [9.257, 4.013, 4.775], [7.228, 9.401, 6.895], [10.885, 9.622, 6.277], [6.269, 2.095, 4.254], [3.222, 5.815, 2.648], [3.047, 8.948, 1.199], [2.05, 2.913, 1.28], [4.465, 1.05, 6.714], [7.543, 2.1, 7.122], [10.796, 7.386, 2.992], [0.717, 1.637, 6.217], [4.798, 8.575, 4.173], [6.388, 8.33, 10.257]]}}, "structure_relaxed_by_dft": {"cubic_cell_side_angstrom": 10.939, "positions_angstrom": {"Ge": [[8.45, 5.569, 9.448], [6.816, 6.295, 5.543], [5.279, 3.724, 1.672], [6.558, 1.971, 10.354], [1.862, 7.676, 5.218], [3.53, 5.428, 5.856], [9.671, 8.149, 8.963], [3.979, 6.244, 10.054], [10.546, 2.001, 2.786], [7.368, 7.751, 2.491], [9.209, 0.508, 9.269]], "In": [[5.787, 10.618, 1.557], [3.442, 0.457, 9.81], [3.903, 8.574, 7.432], [0.308, 5.176, 7.422], [0.804, 6.385, 10.633], [8.457, 10.479, 3.655], [0.138, 10.133, 0.648], [5.488, 4.48, 8.085]], "O": [[7.832, 0.784, 10.413], [3.674, 10.544, 7.892], [5.703, 6.483, 10.228], [1.801, 8.686, 6.708], [0.097, 0.216, 7.479], [3.581, 4.705, 4.255], [5.723, 2.726, 6.213], [6.488, 2.703, 8.771], [6.446, 9.295, 3.213], [1.006, 8.776, 1.938], [5.22, 0.951, 10.866], [2.218, 2.218, 10.374], [6.094, 3.73, 3.209], [3.583, 6.877, 8.472], [8.928, 3.161, 2.863], [0.136, 8.168, 4.801], [10.849, 8.414, 10.232], [2.879, 9.298, 4.43], [0.649, 0.024, 4.855], [10.096, 6.154, 8.976], [8.779, 10.087, 5.68], [1.961, 4.891, 1.371], [10.829, 2.606, 4.513], [6.533, 0.403, 7.099], [1.714, 5.966, 6.083], [4.044, 7.694, 2.485], [7.268, 8.883, 0.967], [1.516, 1.432, 2.643], [9.746, 4.097, 6.61], [2.774, 7.102, 0.164], [1.698, 6.769, 3.553], [3.663, 7.227, 5.397], [6.265, 7.008, 3.974], [3.562, 4.238, 7.144], [8.159, 7.379, 9.683], [5.382, 9.199, 5.95], [0.014, 3.104, 1.452], [5.345, 5.791, 6.408], [7.477, 5.05, 8.144], [4.785, 0.731, 4.651], [10.563, 0.604, 10.297], [7.008, 0.869, 2.821], [9.934, 0.376, 2.41], [3.929, 2.609, 1.878], [8.967, 8.432, 3.02], [4.697, 5.334, 1.414], [9.859, 5.565, 3.578], [1.465, 5.062, 9.225], [5.989, 8.903, 8.426], [2.16, 10.229, 10.914], [7.49, 4.769, 5.185], [8.704, 9.783, 8.678], [3.784, 10.494, 2.363], [4.744, 9.272, 0.101], [4.109, 4.476, 9.781], [6.544, 3.306, 0.531], [3.937, 2.025, 8.405], [7.698, 7.52, 6.393], [8.108, 2.11, 5.164], [7.627, 6.185, 1.751], [2.652, 1.457, 5.691], [10.188, 8.049, 7.324], [1.075, 3.08, 7.504], [8.836, 4.451, 10.714], [9.135, 1.818, 8.122], [10.425, 6.385, 1.233]], "Sn": [[2.637, 0.301, 3.967], [2.57, 3.449, 8.791], [9.155, 4.843, 1.7], [9.24, 3.995, 4.747], [7.219, 9.412, 6.897], [10.853, 9.593, 6.26], [6.243, 2.116, 4.237], [3.21, 5.805, 2.638], [3.029, 8.932, 1.213], [2.04, 2.904, 1.277], [4.465, 1.051, 6.704], [7.534, 2.172, 7.096], [10.755, 7.36, 2.982], [0.685, 1.641, 6.211], [4.789, 8.568, 4.174], [6.375, 8.312, 10.235]]}}, "run_times": ["r²SCAN response to a field in our DFT code, 4 runs (98 to 101 atoms): 26 to 32 s each on one H100."]}